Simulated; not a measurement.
{"formula": "Sr2Zn6In", "space_group": "P-3m1", "property": "relaxed structure and formation energy", "method": {"name": "r²SCAN", "program": "dft", "known_error": "On alloys and other crystals with few anions or none in our tests, it missed measured formation enthalpies by 0.05 eV per atom and volumes by 1.5% on average. Its competing phases and elements may have used any of our builds. Put on one zero, their energies agreed within 0.13 meV per atom in nine of ten, but about one magnetic run in fifty ended in another state."}, "notes": ["A learned potential took the relaxation's first steps, and DFT finished it. No distortion of lower symmetry was looked for, except any that an order of spins or orbitals brings, so the crystal may be unstable against one.", "The hull is built from a list of measured and predicted phases of these elements, in the same method. Most of those were relaxed by a learned potential and then loosely by DFT, which in a few left the potential's cell as it was.", "The states at the Fermi level are averaged over about 0.1 eV.", "The formation energy is relative to fcc Sr (ferromagnetic in r²SCAN, unlike the real metal; the moments lower that metal by about 8 meV per Sr atom), hcp Zn and tetragonal In.", "Our list of phases has no other structure of this formula, so none was compared."], "structure": {"cell": {"a": 5.954, "c": 6.18}, "sites": [["Sr", "2d", "1/3", "2/3", 0.1491], ["Zn", "6i", 0.1826, 0.8174, 0.6419], ["In", "1a", 0, 0, 0]], "relaxed_in": "r²SCAN", "before_relaxation": {"source": "a calculated one from the Alexandria database", "space_group": "P-3m1", "cell": {"a": 6.02, "c": 6.258}, "sites": [["Sr", "2d", "1/3", "2/3", 0.1472], ["Zn", "6i", 0.181, 0.819, 0.6444], ["In", "1a", 0, 0, 0]]}}, "values": {"formation_energy_eV_per_atom": -0.247, "energy_above_hull_meV_per_atom": 78, "cohesive_energy_eV_per_atom": 1.89, "band_gap_eV": 0.0, "states_at_fermi_level_per_eV_per_atom": 0.4, "unenhanced_sommerfeld_coefficient_mJ_per_K2_per_mol_of_atoms": 0.93, "density_g_per_cm3": 5.97, "volume_Å3_per_atom": 21.08, "magnetic_order": "none", "dimensions_of_bonding": 3, "is_polar": false, "nearest_neighbours_Å": {"Zn–Zn": 2.57, "Zn–In": 2.91, "Sr–Zn": 3.25}, "neighbours": {"Sr": "12 Zn (6 at 3.25, 3 at 3.42 and 3 at 3.50 Å), 3 In at 3.56 Å and 3 Sr at 3.90 Å", "Zn": "6 Zn (2 at 2.57, 2 at 2.69 and 2 at 3.26 Å), 1 In at 2.91 Å and 4 Sr (2 at 3.25, 1 at 3.42 and 1 at 3.50 Å)", "In": "6 Zn at 2.91 Å and 6 Sr at 3.56 Å [icosahedron]"}, "lowest_mixture_of_other_formulas": [{"formula": "SrZn5", "space_group": "Pnma", "share_of_atoms": 0.8, "formation_energy_eV_per_atom": -0.26, "structure_is_from": "the Materials Project"}, {"formula": "SrIn", "space_group": "Fdd2", "share_of_atoms": 0.133, "formation_energy_eV_per_atom": -0.564, "structure_is_from": "the Materials Project"}, {"formula": "SrIn2", "space_group": "P6_3/mmc", "share_of_atoms": 0.067, "formation_energy_eV_per_atom": -0.621, "structure_is_from": "the Materials Project"}], "energy_above_that_mixture_meV_per_atom": 78}, "notes_on_the_results": {"notes": ["No lower state came from starting with parallel spins."]}, "run_times": {"relaxation_and_ground_state": ["The learned potential PET-MAD, first guess at the structure, which DFT may not use (9 atoms): 10 s on 4 vCPUs (Intel Xeon).", "r²SCAN single point, 5 runs (9 atoms): from 9 s (4×4×4 k-mesh, spin-polarised) to 25 s (486 k-points) on 4 vCPUs, summing to 67 s.", "r²SCAN relaxation, 2 runs (9 atoms): 7 s (486 k-points, 5 steps) and 12 s (288 k-points, 4 steps) on 16 vCPUs.", "r²SCAN single point with band energies (9 atoms, 336 k-points, bands at 131 k-points): 9 s on 16 vCPUs (Intel Xeon).", "Together these used 13 vCPU-minutes."]}}